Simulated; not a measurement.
{"formula": "GeSi", "space_group": "F-43m", "property": "a dopant's or impurity's charge states, levels and formation energy", "of": {"defect": "Cr on Si's site"}, "series": ["Guests on Si's site in GeSi (F-43m)", "Cr on Si's site in different crystals"], "results": {"r²SCAN": {"method": {"name": "r²SCAN supercell at one k-point, searched from several starting structures in PBEsol, corrected for its size, and set against HSE06's band edges, with the energies of the states that are stable or nearly so from a larger supercell of 128 atoms at four k-points", "program": "VASP 6.6.1 for the supercells and the alignment of the band edges, and our DFT code for the host's permittivities, gap in HSE06 and competing phases, with our own scripts for the search, the relaxations and the size correction", "known_error": "As it's run here, against 45 measured levels of 3d metals on a site (19 in Si or Ge), this method was 0.21 eV off on average, or 17% of the gap (101% at worst), and mostly too high, where guessing mid-gap is 24% off. Any that it didn't find in the gap (8) count as at its edge. That missed our pass mark, since it often mistook the change from one guest to another. As it's run here, 30 levels of 3d metals were 0.19 eV from measured ones on average, or 22% of their mean depth, and mostly too high. Any that it didn't find in the gap (1) count as at its edge. The tests of the method as it's run here weren't blind: the calculation, and our rules for which values count, were refined after results on those cases had been seen, though nothing was fitted to them. With earlier builds and no larger supercell, a blind test passed our mark on 28 levels of Ti to Cu, nearly all in tetrahedral semiconductors, whose depths were 0.18 eV from measured ones on average (21% of the mean depth), though both in gaps of over 3.5 eV were 0.8 eV too high. Formation energies were checked only for 8 interstitial 3d metals in Si, and were 0.43 eV (16%) from measured ones on average, and mostly too low.", "formation_energies": "They are VASP's, all lowered by 0.01 eV, which is our DFT code's difference from it on single points at a charge of 0, each with its own elements. That is because VASP's PAW files here are lighter."}, "values": {"host_band_gap_in_HSE06_eV": 1.09, "stable_charges": [0, -1], "further_charges_may_be_stable": true, "transition_levels": [{"charges": "0/-1", "above_valence_band_eV": 0.77, "below_conduction_band_eV": 0.33}], "formation_energy_with_fermi_level_at_valence_band_top_eV": {"0": 2.74, "-1": 3.5, "-2": 4.79}, "formation_energy_with_fermi_level_in_mid_gap_eV": 2.74, "growth_for_these_energies": {"favours_the_defect": "most", "chemical_potentials_from_elements_at_0_K_eV": {"Cr": -0.79, "Si": 0.0}, "in_equilibrium_with": ["the phases into which the crystal would decompose, in its place", "elemental Si", "solid CrSi₂ from the Materials Project"]}, "unpaired_electrons": {"0": 2, "-1": 3}, "capture_of_a_carrier": {"check_of_the_relaxation_energy": {"method": "r²SCAN in VASP, on its own structures, corrected for each cell's size", "in_the_first_supercell_at_one_k_point_eV": 0.13, "in_128_atoms_with_four_k_points_eV": 0.07, "note": "With those four the defect's level is a partly filled band, which can hide a real Jahn–Teller distortion, so that cell's value may itself be too low."}, "doubt": "In r²SCAN a larger supercell with four k-points makes the relaxation energy 46% lower. With those four the defect's level is a partly filled band, which can hide a real Jahn–Teller distortion, so that cell's value may itself be too low. Neither cell's value is known to be right. This capture's own is the first cell's, so it and the distance, Huang–Rhys factor, barrier and emission that go with it can't be trusted. The zero-phonon line doesn't depend on it.", "charge_before": -1, "captures": "hole", "zero_phonon_line_eV": 0.77, "relaxation_energy_eV": 0.13, "mean_phonon_energy_meV": 27, "huang_rhys_factor": null, "classical_barrier_to_nonradiative_capture_eV": null, "emission_peak_if_radiative_eV": null, "emission_width_at_300_K_eV": null}}, "bader_charges": {"method": "Bader's partition of r²SCAN's density in our DFT code, on VASP's structures and spins, in units of e. They are usually much smaller than formal charges.", "by_the_cell's_charge": {"0": {"guest": 0.76, "atom_that_it_replaces": 0.35, "nearest_neighbours": [{"element": "Ge", "count": 4, "mean_charge": -0.46, "in_the_perfect_crystal": -0.35}]}, "−1": {"guest": 0.74, "atom_that_it_replaces": 0.35, "nearest_neighbours": [{"element": "Ge", "count": 4, "mean_charge": -0.47, "in_the_perfect_crystal": -0.35}]}}}, "second_code": {"method": "Our DFT code repeated the stable states in r²SCAN as single points on VASP's structures and spins, with its own PAW files and its own energies of the elements. It then searched each for a lower electronic state, with the spin free and the atoms held. The structures, the band edges, any change in a larger supercell and any hydrogen-like estimate are taken from the first calculation, so those aren't checked.", "levels_above_valence_band": {"(0/−1)": {"VASP_eV": 0.77, "dft_eV": 0.76, "difference_as_percent_of_the_gap": -0.2}}, "formation_energy_from_the_elements_in_mid_gap": {"VASP_eV": 1.95, "dft_eV": 1.94, "difference_as_percent": -0.4}, "search_by_charge": {"0": "It found no state more than 0.05 eV lower.", "−1": "It found no state more than 0.05 eV lower."}}}, "HSE06": {"method": {"name": "HSE06 supercell at one k-point, with the atoms relaxed from where r²SCAN left them after a search in PBEsol, and also from where the other hybrid did, and corrected for its size, with r²SCAN's changes of energy in a larger supercell of 128 atoms at four k-points", "program": "Our DFT code, after the semilocal runs in VASP 6.6.1, with our own scripts for the search, the relaxations and the size correction", "known_error": "As it's run here, against 45 measured levels of 3d metals on a site (19 in Si or Ge), this method was 0.18 eV off on average, or 16% of the gap (101% at worst), where guessing mid-gap is 24% off. Any that it didn't find in the gap (7) count as at its edge. That missed our pass mark, since it often mistook the change from one guest to another. As it's run here, 30 levels of 3d metals were 0.18 eV from measured ones on average, or 21% of their mean depth. Any that it didn't find in the gap (5) count as at its edge. The tests of the method as it's run here weren't blind: the calculation, and our rules for which values count, were refined after results on those cases had been seen, though nothing was fitted to them."}, "values": {"host_band_gap_eV": 1.09, "stable_charges": [0, -1], "transition_levels": [{"charges": "0/-1", "above_valence_band_eV": 0.63, "below_conduction_band_eV": 0.46}], "capture_of_a_carrier": {"check_of_the_relaxation_energy": {"method": "r²SCAN in VASP, on its own structures, corrected for each cell's size", "in_the_first_supercell_at_one_k_point_eV": 0.13, "in_128_atoms_with_four_k_points_eV": 0.07, "note": "With those four the defect's level is a partly filled band, which can hide a real Jahn–Teller distortion, so that cell's value may itself be too low."}, "doubt": "In r²SCAN a larger supercell with four k-points makes the relaxation energy 46% lower. With those four the defect's level is a partly filled band, which can hide a real Jahn–Teller distortion, so that cell's value may itself be too low. Neither cell's value is known to be right. This capture's own is the first cell's, so it and the distance, Huang–Rhys factor, barrier and emission that go with it can't be trusted. The zero-phonon line doesn't depend on it.", "charge_before": -1, "captures": "hole", "zero_phonon_line_eV": 0.63, "relaxation_energy_eV": 0.15, "mean_phonon_energy_meV": 28, "huang_rhys_factor": null, "classical_barrier_to_nonradiative_capture_eV": null, "emission_peak_if_radiative_eV": null, "emission_width_at_300_K_eV": null}}}, "DD-RSH-CAM": {"method": {"name": "DD-RSH-CAM supercell at one k-point, with the atoms relaxed from where r²SCAN left them after a search in PBEsol, and corrected for its size, with r²SCAN's changes of energy in a larger supercell of 128 atoms at four k-points", "program": "Our DFT code, after the semilocal runs in VASP 6.6.1, with our own scripts for the search, the relaxations and the size correction", "known_error": "As it's run here, against 42 measured levels of 3d metals on a site (19 in Si or Ge), this method was 0.23 eV off on average, or 19% of the gap (89% at worst), where guessing mid-gap is 24% off. Any that it didn't find in the gap (7) count as at its edge. That missed our pass mark, since it often mistook the change from one guest to another. It gave no value for 3 more. As it's run here, 27 levels of 3d metals were 0.44 eV from measured ones on average, or 51% of their mean depth. We count that as a miss. Any that it didn't find in the gap (7) count as at its edge. It gave no value for 3 more, which may be the harder ones. The tests of the method as it's run here weren't blind: the calculation, and our rules for which values count, were refined after results on those cases had been seen, though nothing was fitted to them."}, "values": {"host_band_gap_eV": 1.01, "stable_charges": null, "transition_levels": [{"charges": "+1/0", "above_valence_band_eV": null, "below_conduction_band_eV": null}, {"charges": "0/-1", "above_valence_band_eV": 0.61, "below_conduction_band_eV": 0.4}], "capture_of_a_carrier": {"check_of_the_relaxation_energy": {"method": "r²SCAN in VASP, on its own structures, corrected for each cell's size", "in_the_first_supercell_at_one_k_point_eV": 0.13, "in_128_atoms_with_four_k_points_eV": 0.07, "note": "With those four the defect's level is a partly filled band, which can hide a real Jahn–Teller distortion, so that cell's value may itself be too low."}, "doubt": "In r²SCAN a larger supercell with four k-points makes the relaxation energy 46% lower. With those four the defect's level is a partly filled band, which can hide a real Jahn–Teller distortion, so that cell's value may itself be too low. Neither cell's value is known to be right. This capture's own is the first cell's, so it and the distance, Huang–Rhys factor, barrier and emission that go with it can't be trusted. The zero-phonon line doesn't depend on it.", "charge_before": -1, "captures": "hole", "zero_phonon_line_eV": 0.61, "relaxation_energy_eV": 0.17, "mean_phonon_energy_meV": 25, "huang_rhys_factor": null, "classical_barrier_to_nonradiative_capture_eV": null, "emission_peak_if_radiative_eV": null, "emission_width_at_300_K_eV": null}}}}, "formation_energy_from_the_elements_in_mid_gap": {"about": "The guest comes from its element at 0 K, and any atom that it replaces returns to its own, so no compound limits their chemical potentials. The Fermi level is in the middle of HSE06's gap, and each method has its own lowest charge there. The elements have r²SCAN's structures and magnetic orders in each method, but for weak moments and moves worth under 0.05 eV, and any change that r²SCAN found in a larger supercell is added in each. Unless it's noted otherwise, the r²SCAN and rev-vdW-DF2 values are VASP's, shifted by our DFT code's difference from it on single points in r²SCAN. The HSE06 value comes from the same code and supercells as its levels, with no dispersion forces. The rev-vdW-DF2 value comes from single points in VASP on r²SCAN's structures and spins, at each charge within 0.5 eV of the lowest in r²SCAN. HSE06's and rev-vdW-DF2's formation energies haven't been checked against measurements. HSE06's value rests on elemental Cr, and a hybrid is poorly suited to a magnetic metal.", "r²SCAN": {"program": "VASP, shifted towards our DFT code", "charge": 0, "energy_eV": 1.94}, "HSE06": {"program": "our DFT code", "charge": 0, "energy_eV": 2.14, "by_charge_with_fermi_level_at_valence_band_top_eV": {"0": 2.14, "−1": 2.77}}, "rev-vdW-DF2": {"program": "VASP, shifted towards our DFT code", "charge": 0, "energy_eV": 2.13}, "agreement": {"on_the_sign": "they agree", "spread_eV": 0.2, "spread_as_percent_of_the_mean_size": 10}}, "explaining_quantities": {"about": "These are for the first supercell, and the charges that came out stable, except those whose energy is only an estimate. Each functional relaxes from the last one's structure, and stops once it's predicted to gain under 8 meV more (16 in r²SCAN, after its first step), so distances may be a few hundredths of an Å off its own minimum, or still the last one's. One k-point can split bonds that should be equal, by as much as 6% for a soft centre in a narrow gap, and so a splitting of that size doesn't show a real distortion. A guest's move off its site may be false too. Orbitals are Kohn–Sham ones at the supercell's one k-point, which misses the band edges, and count from that functional's own valence-band top with no correction for the cell's charge, so they aren't transition levels. The nearest atoms needn't all be bonded.", "host_band_edges_on_r²SCAN's_structure_with_the_mean_potentials_aligned": {"r²SCAN": {"valence_band_top_eV": 0.0, "conduction_band_bottom_eV": 0.78}, "HSE06": {"valence_band_top_eV": -0.21, "conduction_band_bottom_eV": 0.89}}, "host_static_permittivity_in_r²SCAN_principal_values": [13.0, 13.0, 13.0], "r²SCAN": {"moments_and_shares": "within VASP's atomic spheres", "nearest_atoms_of_the_replaced_atom_Å": {"Ge": [2.4, 2.4, 2.41, 2.4]}, "by_charge": {"0": {"nearest_atoms_Å": {"Ge": [2.43, 2.43, 2.45, 2.46]}, "largest_move_of_a_host_atom_Å": 0.11, "the_cell's_moment_μB": 2, "moment_on_the_guest_μB": 2.73, "highest_filled_orbital": {"eV": -0.17, "percent_on_the_guest": 12}, "lowest_empty_orbital": {"eV": 0.43, "percent_on_the_guest": 53}}, "-1": {"nearest_atoms_Å": {"Ge": [2.42, 2.43, 2.43, 2.43]}, "guest_off_its_site_Å": 0.04, "largest_move_of_a_host_atom_Å": 0.09, "the_cell's_moment_μB": 3, "moment_on_the_guest_μB": 2.95, "highest_filled_orbital": {"eV": 0.25, "percent_on_the_guest": 48}, "lowest_empty_orbital": {"eV": 0.86, "percent_on_the_guest": 47}}}}, "HSE06": {"moments_and_shares": "Hirshfeld's and Voronoi's, in our DFT code", "nearest_atoms_of_the_replaced_atom_Å": {"Ge": [2.4, 2.4, 2.41, 2.4]}, "by_charge": {"0": {"nearest_atoms_Å": {"Ge": [2.46, 2.46, 2.47, 2.48]}, "largest_move_of_a_host_atom_Å": 0.14, "the_cell's_moment_μB": 2, "moment_on_the_guest_μB": 3.22, "highest_filled_orbital": {"eV": -0.18, "percent_on_the_guest": 8}, "lowest_empty_orbital": {"eV": 0.81, "percent_on_the_guest": 36}}, "-1": {"nearest_atoms_Å": {"Ge": [2.43, 2.44, 2.45, 2.45]}, "guest_off_its_site_Å": 0.05, "largest_move_of_a_host_atom_Å": 0.1, "the_cell's_moment_μB": 3, "moment_on_the_guest_μB": 3.43, "highest_filled_orbital": {"eV": 0.02, "percent_on_the_guest": 28}, "lowest_empty_orbital": {"eV": 1.25, "percent_on_the_guest": 34}}}}, "DD-RSH-CAM": {"moments_and_shares": "Hirshfeld's and Voronoi's, in our DFT code", "nearest_atoms_of_the_replaced_atom_Å": {"Ge": [2.4, 2.4, 2.41, 2.4]}, "by_charge": {"+1": {"is_settled": false, "nearest_atoms_Å": {"Ge": [2.52, 2.53, 2.54, 2.57]}, "guest_off_its_site_Å": 0.34, "largest_move_of_a_host_atom_Å": 0.37, "the_cell's_moment_μB": 3, "moment_on_the_guest_μB": 3.72, "highest_filled_orbital": {"eV": -0.38, "percent_on_the_guest": 12}, "lowest_empty_orbital": {"eV": 0.49, "percent_on_the_guest": 9}}, "0": {"is_settled": false, "nearest_atoms_Å": {"Ge": [2.49, 2.49, 2.5, 2.5]}, "largest_move_of_a_host_atom_Å": 0.19, "the_cell's_moment_μB": 2, "moment_on_the_guest_μB": 3.49, "highest_filled_orbital": {"eV": -0.05, "percent_on_the_guest": 8}, "lowest_empty_orbital": {"eV": 0.84, "percent_on_the_guest": 25}}, "-1": {"is_settled": false, "nearest_atoms_Å": {"Ge": [2.45, 2.46, 2.47, 2.48]}, "guest_off_its_site_Å": 0.05, "largest_move_of_a_host_atom_Å": 0.12, "the_cell's_moment_μB": 3, "moment_on_the_guest_μB": 3.67, "highest_filled_orbital": {"eV": 0.0, "percent_on_the_guest": 8}, "lowest_empty_orbital": {"eV": 1.29, "percent_on_the_guest": 32}}}}}, "structure": {"host": {"relaxed_in": "r²SCAN", "relaxed_by": "our DFT code", "cell": {"a": 5.547}, "sites": [["Ge", "4a", 0, 0, 0], ["Si", "4c", 0.25, 0.25, 0.25]], "starting_structure": "a calculated one from the Materials Project"}, "defect_in_r²SCAN": {"supercell_vectors_Å": [[-8.32, 0.0, 8.32], [0.0, 8.32, 8.32], [-8.32, 8.32, 0.0]], "the_16_nearest_atoms_from_the_guest_by_charge_Å": {"0": [["Ge", 1.47, 1.31, -1.43], ["Ge", -1.44, 1.3, 1.47], ["Ge", -1.35, -1.53, -1.35], ["Ge", 1.37, -1.51, 1.37], ["Si", -2.78, 2.65, 0.01], ["Si", 0.01, 2.66, -2.78], ["Si", 0.02, 2.65, 2.81], ["Si", 2.81, 2.65, 0.03], ["Si", -2.75, -0.16, -2.75], ["Si", 2.78, -0.16, 2.78], ["Si", 2.81, -0.15, -2.77], ["Si", -2.78, -0.15, 2.81], ["Si", 0.02, -2.91, -2.75], ["Si", -2.75, -2.91, 0.03], ["Si", 0.01, -2.9, 2.77], ["Si", 2.77, -2.9, 0.0]], "-1": [["Ge", -1.44, -1.3, -1.44], ["Ge", 1.43, -1.33, 1.44], ["Ge", 1.38, 1.42, -1.41], ["Ge", -1.42, 1.42, 1.38], ["Si", 2.76, -2.72, 0.03], ["Si", -0.04, -2.71, -2.77], ["Si", 0.03, -2.72, 2.77], ["Si", -2.78, -2.71, -0.03], ["Si", 2.77, 0.03, -2.78], ["Si", -2.79, 0.03, 2.77], ["Si", 2.76, 2.8, -0.02], ["Si", -0.03, 2.79, 2.77], ["Si", 0.0, 2.8, -2.79], ["Si", -2.79, 2.8, 0.01], ["Si", 2.79, 0.02, 2.8], ["Si", -2.81, 0.03, -2.81]]}}}, "notes": {"on all the methods": ["Charges from +2 to −2 were calculated, in a supercell of 54 atoms whose images lie 11.8 Å apart. There, at one mean-value k-point, away from Γ, VASP relaxed 49 defect structures with PBEsol, and then, with r²SCAN, the best at each charge that the defect held. A relaxation stops, often at its first step in the second functional, once it is predicted to gain under 4 meV more in the first or 8 meV in the second (16 after its first step), and that gain is counted. One that runs out of steps may have up to 50 meV left. The size correction (after Kumagai and Oba) uses a static permittivity of 13.0. Of the structures in PBEsol, 20 began from random distortions, at charges of 0, −1 and −2. Where PBEsol left other forms near the best there, the lowest few were relaxed in r²SCAN too. Last, one in PBEsol began from the best structure of a nearby charge. That stage found no clearly lower state that is counted.", "Only the nearest neighbours are listed, so longer bonds may be left out.", "Every value leaves out spin–orbit coupling, which in r²SCAN narrows the host's gap by 0.06 eV (7%).", "The host was relaxed with its symmetry kept. On a coarser k-mesh that both codes took, VASP's gap with the supercell's PAW files differs from our DFT code's in HSE06 by +0.009 eV (+0.9%), and in DD-RSH-CAM by +0.058 eV (+5.8%). The conduction-band bottom is set by our DFT code's gap, so depths below it from VASP's cells would change by as much against VASP's own.", "DD-RSH-CAM's share of exact exchange comes from the electronic permittivity in r²SCAN, and wasn't made self-consistent. Fitted to the screening in the random-phase approximation on r²SCAN's bands, its inverse range is 1.22 Å⁻¹.", "The search can still miss a lower structure. In 91 settled defects of a random sample, twelve further random starting structures at each charge that they held lowered the least energy at some Fermi level by over 0.1 eV in 11, in r²SCAN's first supercell. The median of those falls was 0.4 eV (17% of the gap), and the largest 1.9 eV. Counting unstable charges too, 27 of 424 states fell by over 0.1 eV. This record's values include no such further random structures.", "To scale any error here, 0.1 eV is 9.1% of this crystal's gap in HSE06. The tests and other runs of ours that the methods' notes cite mostly used earlier builds of the programs."], "on r²SCAN": ["At a charge of +1, HSE06's search found another spin lower, by up to 0.43 eV. That may not have been run or counted in r²SCAN, so its energy there may be too high, and a level wrong or missing.", "Aligned by the mean electrostatic potential, HSE06's valence-band top lies 0.21 eV below r²SCAN's, and its conduction-band bottom 0.11 eV above r²SCAN's, whose gap is 0.78 eV with the supercell's settings. Unless it is said below, a deep level stays put while those edges move, so its depth changes by that edge's shift.", "With r²SCAN, VASP also relaxed the states that are stable or nearly so in a larger supercell, of 128 atoms whose images lie 15.7 Å apart, and corrected them likewise. That changed their energies by +0.04 eV at 0, +0.16 eV at −1 and +0.09 eV at −2. In that cell they and the perfect crystal were last relaxed with four k-points in place of one, which by itself changed their energies by up to 0.10 eV. The results include those changes, while the structures and the relaxation that follows a capture are the first cell's. Any other charge takes the change of the nearest one that was repeated. Counting from the valence-band top, the first cell alone gave (0/−1) at 0.65 eV. A still larger cell might move (0/−1) by up to as much again, either way.", "At a charge of 0, with two unpaired electrons and 80% of the atoms' spin on one Cr, it has 4 Ge at 2.44 Å, where Si had 4 Ge at 2.40 Å. At a charge of −1, with three unpaired electrons and 85% of the atoms' spin on one Cr, it has 4 Ge at 2.43 Å, where Si had 4 Ge at 2.40 Å.", "These energies put the crystal 14 meV per atom above its competing phases of other formulas, which is within the functional's error, so it is taken as level with them, which narrows the chemical potentials' range or fixes them.", "At a charge of −1 the defect can capture a hole from the valence-band top, which frees 0.77 eV. The atoms then move, by 2.6 amu^½ Å in mass-weighted distance, and give 0.13 eV to phonons. By the forces that set off that motion, the phonons' mean energy is 27 meV. Any error in HSE06's gap passes into these energies. This isn't the light of a transition within Cr's own d or f shells, which wasn't calculated. In our tests of an earlier version of this method in GaN, emission peaks were 0.15 to 0.9 eV too low, or 4 to 26% of its gap. In r²SCAN a larger supercell with four k-points makes the relaxation energy 46% lower. With those four the defect's level is a partly filled band, which can hide a real Jahn–Teller distortion, so that cell's value may itself be too low. Neither cell's value is known to be right. This capture's own is the first cell's, so it and the distance, Huang–Rhys factor, barrier and emission that go with it can't be trusted. The zero-phonon line doesn't depend on it.", "Where Cr has a partly filled d or f shell, its levels are less sure, since r²SCAN misplaces such a shell. At a charge of +1 a state with three unpaired electrons lay lowest in PBEsol, but had some of its charge in a band. So the one that was kept, with five unpaired electrons, may be an excited state, and that charge more stable than it seems.", "No formation energy is given at a charge of +2 or +1, where the spin that lay lowest in PBEsol had some of its charge in a band, so that the one that was kept may be an excited state.", "The chemical potentials rest on energies at 0 K in r²SCAN, by our DFT code, of the elements, the host and any competing phases, each relaxed within its symmetry and searched for lower magnetic states in small cells. Those phases were picked from lists of known and predicted crystals by earlier calculations and learned potentials' estimates, so one may have been missed. Unmeasured cells that seem to be only the host with a little of the guest weren't counted."], "on HSE06": ["Our DFT code then relaxed the perfect cell and eight of the defect's structures in HSE06, on the same lattice. The perfect cell's atoms hardly moved. The valence-band top is the perfect cell's highest level, moved by HSE06's step from its k-point to the true top, and the gap of 1.1 eV is HSE06's by our DFT code.", "At each structure's end our DFT code searched for a lower electronic state, with the net spin free. The atoms were held in that search, so it can miss a state that is lower only once they have moved. At a charge of +1 the state that counts is that search's, with three unpaired electrons, and lies 0.43 eV below the state with five unpaired electrons from which the search began, which is part of its gain on relaxing.", "At a charge of +2 the defect was also relaxed from the structure and spin that it has in DD-RSH-CAM, which gave the state that counts, whose gain on relaxing is from there.", "With r²SCAN, VASP also relaxed the states that are stable or nearly so in a larger supercell, of 128 atoms whose images lie 15.7 Å apart, and corrected them likewise. That changed their energies by +0.04 eV at 0, +0.16 eV at −1 and +0.09 eV at −2. In that cell they and the perfect crystal were last relaxed with four k-points in place of one, which by itself changed their energies by up to 0.10 eV. HSE06 wasn't run in that cell, and its energies at those charges are given the same changes. A still larger cell might move a level by up to as much again, either way. Any other charge takes the change of the nearest one that was repeated.", "As the Fermi level rises through the gap, the defect's charge goes from 0 to −1. (0/−1) lies 0.63 eV above the valence-band top and 0.46 eV below the conduction-band bottom. No positive state was found to be stable in the gap (though the crossing (+1/0) lies only 0.06 eV inside the valence band).", "Counting from the valence-band top, the study from r²SCAN's energies, in the same gap, has (0/−1) at 0.77 eV.", "At a charge of 0, with two unpaired electrons and 72% of the atoms' spin on one Cr, it has 4 Ge at 2.47 Å, where Si had 4 Ge at 2.40 Å. At a charge of −1, with three unpaired electrons and 86% of the atoms' spin on one Cr, it has 4 Ge at 2.44 Å, where Si had 4 Ge at 2.40 Å.", "The defect's own relaxation in HSE06 gained 0.02 eV at +2, 0.49 eV at +1, 0.02 eV at 0, 0.01 eV at −1 and 0.01 eV at −2.", "At a charge of −1 the defect can capture a hole from the valence-band top, which frees 0.63 eV. The atoms then move, by 2.8 amu^½ Å in mass-weighted distance, and give 0.15 eV to phonons. By the forces that set off that motion, the phonons' mean energy is 28 meV. Any error in HSE06's gap passes into these energies. This isn't the light of a transition within Cr's own d or f shells, which wasn't calculated. This hybrid's light, as it's calculated here, wasn't checked against measurement. In r²SCAN a larger supercell with four k-points makes the relaxation energy 46% lower. With those four the defect's level is a partly filled band, which can hide a real Jahn–Teller distortion, so that cell's value may itself be too low. Neither cell's value is known to be right. This capture's own is the first cell's, so it and the distance, Huang–Rhys factor, barrier and emission that go with it can't be trusted. The zero-phonon line doesn't depend on it.", "Where Cr has a partly filled d or f shell, its levels are less sure, since its starting structures and spins come from semilocal functionals, and a hybrid too can misplace such a shell."], "on DD-RSH-CAM": ["Our DFT code then relaxed the perfect cell and seven of the defect's structures in DD-RSH-CAM, on the same lattice. The perfect cell's atoms hardly moved. The valence-band top is the perfect cell's highest level, moved by DD-RSH-CAM's step from its k-point to the true top, and the gap of 1.0 eV is DD-RSH-CAM's by our DFT code. DD-RSH-CAM's share of exact exchange falls from 100% at short range to 8% at long range, which is the inverse of the crystal's electronic permittivity, and is half way between at 0.4 Å.", "A carrier is widely spread in the hybrid. In so small a cell such a hole's exchange with itself and the size correction tend to make its level too deep, and it may really be shallow. The levels beside a charge of +1 aren't settled.", "At each structure's end our DFT code searched for a lower electronic state, with the net spin free. The atoms were held in that search, so it can miss a state that is lower only once they have moved. At a charge of +2 the state that counts is that search's, with four unpaired electrons, and lies 3.12 eV below the state with no net spin from which the search began, which is part of its gain on relaxing. At a charge of +1 the state that counts is that search's, with three unpaired electrons, and lies 0.31 eV below the state with five unpaired electrons from which the search began, which is part of its gain on relaxing.", "With r²SCAN, VASP also relaxed the states that are stable or nearly so in a larger supercell, of 128 atoms whose images lie 15.7 Å apart, and corrected them likewise. That changed their energies by +0.04 eV at 0, +0.16 eV at −1 and +0.09 eV at −2. In that cell they and the perfect crystal were last relaxed with four k-points in place of one, which by itself changed their energies by up to 0.10 eV. DD-RSH-CAM wasn't run in that cell, and its energies at those charges are given the same changes. A still larger cell might move a level by up to as much again, either way. Any other charge takes the change of the nearest one that was repeated.", "As the Fermi level rises through the gap, the defect's charge seems to go from +1 to 0, then −1. (+1/0) isn't settled, and came out 0.11 eV above the valence-band top and 0.90 eV below the conduction-band bottom. (0/−1) lies 0.61 eV above the valence-band top and 0.40 eV below the conduction-band bottom.", "Counting from the valence-band top, the study from r²SCAN's energies, in HSE06's gap of 1.1 eV, has (0/−1) at 0.77 eV. That puts (0/−1) 0.33 eV below HSE06's conduction-band bottom.", "At a charge of +1, with three unpaired electrons and 81% of the atoms' spin on one Cr, it has 4 Ge at 2.52 to 2.57 Å, where Si had 4 Ge at 2.40 Å, and lies 0.3 Å off the site. At a charge of 0, with two unpaired electrons and 70% of the atoms' spin on one Cr, it has 4 Ge at 2.50 Å, where Si had 4 Ge at 2.40 Å. At a charge of −1, with three unpaired electrons and 83% of the atoms' spin on one Cr, it has 4 Ge at 2.45 to 2.48 Å, where Si had 4 Ge at 2.40 Å.", "The defect's own relaxation in DD-RSH-CAM gained 3.36 eV at +2, 0.38 eV at +1, 0.06 eV at 0, 0.03 eV at −1 and 0.03 eV at −2. At a charge of +1 a carrier has a wide orbital, which in so small a cell gains up to 0.14 eV too much by exchange with itself, so it may be bound that much less.", "At a charge of −1 the defect can capture a hole from the valence-band top, which frees 0.61 eV. The atoms then move, by 3.2 amu^½ Å in mass-weighted distance, and give 0.17 eV to phonons. By the forces that set off that motion, the phonons' mean energy is 25 meV. Any error in DD-RSH-CAM's gap passes into these energies. This isn't the light of a transition within Cr's own d or f shells, which wasn't calculated. This hybrid's light, as it's calculated here, wasn't checked against measurement. In r²SCAN a larger supercell with four k-points makes the relaxation energy 46% lower. With those four the defect's level is a partly filled band, which can hide a real Jahn–Teller distortion, so that cell's value may itself be too low. Neither cell's value is known to be right. This capture's own is the first cell's, so it and the distance, Huang–Rhys factor, barrier and emission that go with it can't be trusted. The zero-phonon line doesn't depend on it.", "Where Cr has a partly filled d or f shell, its levels are less sure, since its starting structures and spins come from semilocal functionals, and a hybrid too can misplace such a shell."]}, "run_times": ["HSE06 single point, with a search for lower states, in our DFT code, 2 runs (54 atoms): 15 to 17 s each on one H200.", "HSE06 relaxation, with a search for lower states, in our DFT code, 7 runs (54 atoms): 9 to 27 s each on one H200.", "HSE06 band edges of the host in our DFT code (2 atoms): 6 s on 16 vCPUs (AMD EPYC).", "HSE06 relaxation, with a search for lower states, in our DFT code, 2 runs (54 atoms): 21 to 32 s each on one H100.", "DD-RSH-CAM single point, with a search for lower states, in our DFT code (54 atoms): 19 s on one H100.", "DD-RSH-CAM relaxation, with a search for lower states, in our DFT code, 8 runs (54 atoms): 12 to 56 s each on one H200.", "DD-RSH-CAM band edges of the host in our DFT code (2 atoms): 13 s on 16 vCPUs (AMD EPYC).", "HSE06 relaxation, with a search for lower states, in our DFT code (54 atoms): 409 s on 8 vCPUs (AMD EPYC).", "DD-RSH-CAM single point, with a search for lower states, in our DFT code (54 atoms): 26 s on one H200.", "DD-RSH-CAM relaxation, with a search for lower states, in our DFT code (54 atoms): 3,525 s on 8 vCPUs (Intel Xeon).", "HSE06 single point of a reference in our DFT code, 2 runs (2 atoms): 7 to 29 s each on 8 vCPUs (AMD EPYC).", "r²SCAN single point, with a search for lower states, in our DFT code, 3 runs (54 atoms): 42 to 93 s each on 8 vCPUs (AMD EPYC).", "r²SCAN single point of a reference in our DFT code, 2 runs (2 atoms): 2 to 8 s each on 8 vCPUs (AMD EPYC)."]}